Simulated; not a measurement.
{"formula": "TiTa2Ru", "space_group": "I4/mmm", "property": "plasma frequency and Fermi velocity", "method": {"name": "r²SCAN", "program": "The DFT code and BoltzTraP2 26.3.1", "known_error": "In our tests on 28 metals, its plasma frequencies missed the measured ones by 13% in the median and were mostly too high, most of all in the magnets Fe and FeSn, at 1.7 and 2.6 times the measured."}, "notes": ["BoltzTraP2 interpolated the bands from 161 irreducible k-points. The sums over the Fermi surface are at 300 K, without spin–orbit coupling. The plasma frequency is Drude's, unscreened. All electrons are taken to have one mean free path λ, which isn't calculated. Correlations that make electrons heavier are left out."], "values": {"plasma_frequency_eV": 5.03, "rms_fermi_velocity_1e5_m_per_s": 5.04, "resistivity_times_mean_free_path_1e-16_ohm_m2": 10.5, "lowest_plasma_frequency_eV": 3.12, "highest_plasma_frequency_eV": 5.75, "resistivity_times_mean_free_path_along_best_axis_1e-16_ohm_m2": 8.12, "resistivity_times_mean_free_path_along_worst_axis_1e-16_ohm_m2": 24.8}, "structure": {"cell": {"a": 4.438, "c": 13.303}, "sites": [["Ti", "4e", 0, 0, 0.1341], ["Ta", "4c", 0, 0.5, 0], ["Ta", "4e", 0, 0, 0.3684], ["Ru", "4d", 0, 0.5, 0.25]], "relaxed_in": "r²SCAN", "starting_structure": "a calculated one from the Alexandria database"}, "ground_state": {"method": "r²SCAN", "program": "dft", "energy_above_hull_meV_per_atom": 58, "magnetic_order": "none"}, "notes_on_the_results": {"notes": ["The plasma frequency is 5.75 eV in the ab plane and 3.12 along c, with a root mean square of 5.03. On their own k-mesh, these sums have 0.62 states per eV and atom at the Fermi level.", "The resistivity times λ is 8.12 × 10⁻¹⁶ Ω m² in the ab plane and 24.8 along c, with a harmonic mean of 10.5."]}, "run_times": {"this_property": ["r²SCAN single point with band energies, 2 runs (8 atoms, 400 k-points): 12 s (bands at 65 k-points) and 20 s (bands at 161 k-points) on 4 vCPUs (AMD EPYC).", "r²SCAN single point with band energies (8 atoms, 400 k-points, bands at 320 k-points): 15 s on 16 vCPUs (AMD EPYC).", "BoltzTraP2, band interpolation and Boltzmann transport, 2 runs (8 atoms, 8 bands): 8 s (161 irreducible k-points) and 9 s (65 irreducible k-points) on 4 vCPUs (AMD EPYC).", "Together these used 7.3 vCPU-minutes."]}}